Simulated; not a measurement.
{"formula": "HfZrTa2Si2", "space_group": "I4mm", "property": "electric field gradients and quadrupole couplings", "method": {"name": "r²SCAN", "program": "dft", "known_error": "In our tests on 74 crystals, 83 quadrupole couplings of various elements lay typically 10% from the measured ones, and within 25% four times in five, though small ones can be far off."}, "notes": ["The gradients are for atoms at rest. Vzz is the tensor's principal value of largest size. A coupling is the size of eQVzz/h, for the isotope's tabulated quadrupole moment Q (Stone, IAEA, INDC(NDS)-0833, 2021). A site's number counts its element's sites in the structure's order.", "Spin–orbit coupling is left out, which can move the gradients at and beside Hf and Ta. In our tests it moved some heavy elements' by next to nothing, and Bi's in Bi₂Se₃ by over half."], "caution": "Some of these results are doubtful; see the notes after them.", "structure": {"cell": {"a": 3.832, "c": 14.652}, "sites": [["Hf", "2a", 0, 0, 0], ["Zr", "2a", 0, 0, 0.3551], ["Ta", "4b", 0, 0.5, 0.1768], ["Si", "2a", 0, 0, 0.5442], ["Si", "2a", 0, 0, 0.8102]], "relaxed_in": "r²SCAN", "starting_structure": "a calculated one from the Open Quantum Materials Database"}, "values": {"sites": {"Hf": {"Vzz_1e21_V_per_m2": -18.8, "asymmetry": 0.0, "Vzz_axis": "along c (towards a neighbouring Si)", "isotope": "177Hf", "quadrupole_coupling_size_MHz": 1528, "highest_NQR_line_MHz": 328}, "Zr": {"Vzz_1e21_V_per_m2": -7.27, "asymmetry": 0.0, "isotope": "91Zr", "quadrupole_coupling_size_MHz": 31.0, "highest_NQR_line_MHz": 9.29}, "Ta": {"Vzz_1e21_V_per_m2": -6.17, "asymmetry": 0.76, "isotope": "181Ta", "quadrupole_coupling_size_MHz": 473, "highest_NQR_line_MHz": 95.1}, "Si1": {"Vzz_1e21_V_per_m2": -1.15, "asymmetry": 0.0}, "Si2": {"Vzz_1e21_V_per_m2": -0.71, "asymmetry": 0.0}}}, "ground_state": {"method": "r²SCAN", "program": "dft", "energy_above_hull_meV_per_atom": 30, "magnetic_order": "none"}, "notes_on_the_results": {"notes": ["At Zr, Ta, Si1 and Si2, a coarser mesh of k-points may change the gradient by up to a quarter, or by 0.04 × 10²¹ V/m² where it is small."]}, "run_times": {"this_property": ["r²SCAN single point with electric field gradients (6 atoms, 3,888 k-points): 19 s on 16 vCPUs (AMD EPYC).", "r²SCAN single point with electric field gradients (6 atoms, 1,728 k-points): 37 s on 4 vCPUs (AMD EPYC).", "Together these used 7.5 vCPU-minutes."]}}